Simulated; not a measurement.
{"reaction": "TePhCl → TeCl + Ph", "what": "Loss of Ph from chloro(phenyl)tellurium as a radical, in the gas", "ligands": {"Ph": "phenyl"}, "about": "Each species is calculated as one uncharged molecule in vacuum, in its lowest form found, whatever its form in a real solid, liquid or vapour. Molecules are chosen to fill series, and some have never been made.", "series": ["Loss of Ph from MPhCl as a radical, in the gas", "Loss of X from TeClX as a radical, in the gas", "Loss of Ph from TePhZ as a radical, in the gas"], "method": {"program": "The DFT code, in Gaussian basis sets, with all electrons and scalar relativity (X2C).", "structures": "Shapes, conformers and spins were searched with the learned potential OrbMol-v2. The lowest few of each spin were then relaxed in PBE0-D3(BJ), which also gave the harmonic vibrations. That used x2c-TZVPPall on C and H, and the energies' basis on other atoms.", "energies": "Single points on those structures, each with a search for lower electronic states, in x2c-TZVPPall (quadruple zeta from K on) with added diffuse functions, and with no counterpoise correction. Open shells are unrestricted, and so is a singlet where that lowers it. Each species has the spin that is lowest in ωB97M-V, which is the main method. ωB97M(2) is a double hybrid.", "CCSD(T)": "On restricted Hartree–Fock orbitals, in x2c-TZVPPall, plus MP2's change on going to x2c-QZVPPall with added diffuse functions. Hf to Hg instead have cc-pwCVTZ-PP and cc-pwCVQZ-PP, with core potentials. The valence is correlated, with any shells just under it, and the rest is frozen. It isn't extrapolated to a complete basis.", "thermal_terms": "An ideal gas at 1 bar, of rigid rotors with PBE0-D3(BJ)'s unscaled harmonic vibrations. The entropy of modes under about 100 cm⁻¹ is damped by Grimme's formula. Only one conformer counts, so entropies and free energies of floppy molecules are rough. All the methods share these terms, and the spin–orbit shift.", "charges_and_bond_orders": "Intrinsic charges and spin populations come from the DFT code's own form of intrinsic atomic orbitals, and bond orders are Wiberg–Mayer indices in similar orbitals.", "spin_orbit_coupling": "Its shift is that of self-consistent two-component PBE0, in a triple-zeta basis with spin–orbit core potentials on heavy atoms. A light degenerate radical has its first-order lowering instead, and a free F, Cl or Br atom has its hydride's shift plus that lowering (an atom's from the DFT code's built-in PBE atom)."}, "check_against_measurements": "This reaction counts as unchecked, as the check had too few cases like it. On 36 measured main-group bond enthalpies (nearly all to H, halogens or alkyls, and none of them to Ga or In), ωB97M-V is off by a mean of 10 kJ/mol (3.1%), and passes the marks that were set beforehand.", "check_of_the_search": "Of 139 random reactions that were searched again, with 2.5 times the effort and other random starts, 0 of 263 species and 2 of 32 saddles came out over 4 kJ/mol lower. The largest fall in a barrier was 41 kJ/mol (13%). The reaction enthalpies moved by a mean of 0.1 kJ/mol (0.04%). That leaves out 1 whose repeat hadn't ended.", "doubts": ["TeCl has a degenerate ground state, whose spin–orbit lowering (about 22 kJ/mol to first order) is treated only roughly, and may be missed in part or wholly. Every method shares that error."], "products_less_reactants": {"enthalpy_at_298_K_kJ_per_mol": {"ωB97M-V": 260.8, "PBE0-D3(BJ)": 259.1, "r²SCAN-D4": 241.3, "ωB97M(2)": 273.0, "CCSD(T)": 267.4}, "agreement": "The 5 values agree on its sign. They span 32 kJ/mol, or 12% of ωB97M-V's.", "its_parts_kJ_per_mol": {"ωB97M-V electronic energy": 294.1, "spin–orbit shift": -25.7, "PBE0-D3(BJ) zero-point energy": -7.9, "heating to 298 K": 0.4}, "PBE0-D3(BJ)_entropy_at_298_K_J_per_mol_K": 158, "ωB97M-V_Gibbs_energy_at_1_bar_kJ_per_mol": {"298 K": 214, "500 K": 180, "700 K": 147}, "D3(BJ)_dispersion's_part_of_PBE0's_value_kJ_per_mol": 13.6}, "the_broken_bond_in_PBE0-D3(BJ)": {"ligand": "Ph", "distances_Å": {"Te–C": 2.098}, "bond_order": 0.97, "relaxed_force_constant_N_per_m": 249, "ligand's_intrinsic_charge_e": -0.12, "ligand's_Bader_charge_e": -0.21, "electronic_energy_to_part_the_unrelaxed_fragments_kJ_per_mol": 300, "their_relaxation_afterwards_kJ_per_mol": {"the rest": -1, "the ligand": -8}}, "ceilings_on_the_rate": {"method": "A rough ceiling, as no path was searched: the equilibrium constant, times the rate at which the two products would rejoin if every collision of hard spheres 5 Å across did so, and at most kT/h. A barrier to rejoining, a change of spin or the need to line up makes the real rate lower, perhaps by powers of ten. It's the forward rate alone, in the high-pressure limit, so a small molecule at a reactor's pressure can be far slower, and a surface far faster. The rates aren't checked against measurements, and an error of 10 kJ/mol changes one 8-fold at 300 °C. The methods share their entropies, whose error can be tenfold too, and isn't in the spread.", "200 °C": {"log10_of_the_rate_per_s": {"ωB97M-V": -10.7, "PBE0-D3(BJ)": -10.5, "r²SCAN-D4": -8.5, "ωB97M(2)": -12.0, "CCSD(T)": -11.4}, "spread_across_methods_in_powers_of_ten": 3.5, "in_ωB97M-V": {"set_by": "the products' parting", "ΔH_kJ_per_mol": 259, "log10_of_the_prefactor_of_exp(−ΔH/RT)_per_s": 18.0}}, "300 °C": {"log10_of_the_rate_per_s": {"ωB97M-V": -5.6, "PBE0-D3(BJ)": -5.5, "r²SCAN-D4": -3.9, "ωB97M(2)": -6.8, "CCSD(T)": -6.2}, "spread_across_methods_in_powers_of_ten": 2.9, "in_ωB97M-V": {"set_by": "the products' parting", "ΔH_kJ_per_mol": 258, "log10_of_the_prefactor_of_exp(−ΔH/RT)_per_s": 17.9}}, "400 °C": {"log10_of_the_rate_per_s": {"ωB97M-V": -2.1, "PBE0-D3(BJ)": -2.0, "r²SCAN-D4": -0.6, "ωB97M(2)": -3.1, "CCSD(T)": -2.6}, "spread_across_methods_in_powers_of_ten": 2.5, "in_ωB97M-V": {"set_by": "the products' parting", "ΔH_kJ_per_mol": 257, "log10_of_the_prefactor_of_exp(−ΔH/RT)_per_s": 17.9}}}, "species": [{"species": "TePhCl", "name": "chloro(phenyl)tellurium", "formula": "C6H5ClTe", "spin": "singlet", "starts_relaxed": {"by the learned potential": 24, "by DFT, until clearly higher": 1}, "in_PBE0-D3(BJ)": {"bonds_to_the_centre": [{"ligand": "Ph", "count": 1, "distances_Å": {"Te–C": 2.098}, "bond_order": 0.97, "relaxed_force_constant_N_per_m": 249, "ligand's_intrinsic_charge_e": -0.12}, {"ligand": "Cl", "count": 1, "distances_Å": {"Te–Cl": 2.347}, "bond_order": 0.85, "relaxed_force_constant_N_per_m": 218, "ligand's_intrinsic_charge_e": -0.34}], "angles_degrees": {"C–Te–Cl": [97]}, "centre's_charge_e": {"intrinsic": 0.45, "Bader": 0.69}, "dipole_moment_D": 3.1, "highest_filled_level_eV": -6.23, "orbital_gap_eV": 3.87, "zero_point_energy_kJ_per_mol": 240.9, "entropy_at_298_K_J_per_mol_K": 383, "strongest_harmonic_infrared_bands_[cm⁻¹,km/mol]": [[366, 34], [713, 32], [760, 37], [1099, 15], [1476, 14]], "atoms_Å": "Te 0.000 0.000 0.000; C -0.911 2.469 1.526; C -1.685 3.203 2.411; C -2.699 2.582 3.126; C -2.942 1.226 2.959; C -2.172 0.487 2.074; C -1.153 1.109 1.357; H -0.116 2.949 0.969; H -1.496 4.261 2.542; H -3.303 3.157 3.817; H -3.734 0.742 3.517; H -2.356 -0.572 1.943; Cl 1.676 -0.645 1.512"}}, {"species": "TeCl", "name": "tellurium monochloride", "formula": "ClTe", "spin": "doublet", "⟨S²⟩_in_ωB97M-V": 0.753, "starts_relaxed": {"by the learned potential": 8, "by DFT, until clearly higher": 1}, "in_PBE0-D3(BJ)": {"bonds_to_the_centre": [{"ligand": "Cl", "count": 1, "distances_Å": {"Te–Cl": 2.31}, "bond_order": 1.04, "relaxed_force_constant_N_per_m": 254, "ligand's_intrinsic_charge_e": -0.27}], "centre's_charge_e": {"intrinsic": 0.27, "Bader": 0.44}, "centre's_intrinsic_spin_population": 0.92, "dipole_moment_D": 1.35, "highest_filled_level_eV": -6.43, "orbital_gap_eV": 2.1, "zero_point_energy_kJ_per_mol": 2.4, "entropy_at_298_K_J_per_mol_K": 253, "strongest_harmonic_infrared_bands_[cm⁻¹,km/mol]": [[394, 27]], "atoms_Å": "Te 0.000 0.000 0.000; Cl -0.025 -2.109 0.943"}}, {"species": "Ph", "name": "phenyl radical", "formula": "C6H5", "smiles": "[c]1ccccc1", "spin": "doublet", "⟨S²⟩_in_ωB97M-V": 0.759}], "run_times": ["search over shapes, conformers and spins, with the learned potential OrbMol-v2, 3 runs (2 to 13 atoms): 8 to 54 s each on 4 vCPUs (AMD EPYC).", "PBE0-D3(BJ) relaxations and vibrations, in the DFT code (13 atoms): 178 s on 8 vCPUs (AMD EPYC).", "single points in four functionals, with PBE0's charges and bond orders, in the DFT code (13 atoms): 222 s on 8 vCPUs (AMD EPYC).", "PBE0-D3(BJ) relaxations and vibrations, in the DFT code, 2 runs (2 to 11 atoms): 28 to 47 s each on 4 vCPUs (AMD EPYC).", "single points in four functionals, with PBE0's charges and bond orders, in the DFT code, 2 runs (2 to 11 atoms): 40 to 41 s each on 4 vCPUs (AMD EPYC).", "PBE0 single points without and with spin–orbit coupling, in the DFT code, 3 runs (2 to 13 atoms): 13 to 34 s each on 4 vCPUs (AMD EPYC).", "CCSD(T) in a triple-zeta basis, and MP2 in a quadruple-zeta one, in the DFT code, 2 runs (11 to 13 atoms): 76 to 192 s each on 16 vCPUs (AMD EPYC).", "CCSD(T) in a triple-zeta basis, and MP2 in a quadruple-zeta one, in the DFT code (2 atoms): 16 s on 4 vCPUs (AMD EPYC).", "PBE0-D3(BJ) single points of the two unrelaxed fragments, in the DFT code (2 atoms): 11 s on 4 vCPUs (AMD EPYC)."]}